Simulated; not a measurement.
{"formula": "Ta3Ir4Ga", "space_group": "Pmmm", "property": "optical response and colour of a metal", "method": {"name": "r²SCAN", "program": "dft", "known_error": "In our tests on 21 metals, its reflectance near 633 nm missed the measured one by 4 percentage points in the median, but by 19 to 28 in copper, TiN and AuAl₂, and in an earlier test by 38 in VN."}, "notes": ["The spectrum is that of independent particles, without local fields or spin–orbit coupling. The free electrons' damping isn't calculated, but taken as 0.1 eV. The transitions between bands are smeared by 0.1 eV, and their lifetimes, which would smooth peaks and dips, are left out.", "A reflectance is a flat surface's at normal incidence, and the colour is that of its mirror reflection in daylight. They and ε are means over polarisations. The film is free-standing and has that mean ε, and the sunlight is AM1.5G. The sphere is far smaller than the wavelength, and a value for a range is a mean over photon energy. The dip is the lowest clear local minimum from 390 to 750 nm, and its place is only rough.", "The lowest plasmon is taken as the first energy at which ε₁ rises through zero with an ε₂ under 2, or under 5 if that zero is sharp. The strongest peak of energy loss can lie far higher. Over 8 eV ε₁ often grazes zero, so the plasmon can be many eV wide, and another zero could have counted. Its energy hasn't been tested against measurement."], "structure": {"cell": {"a": 2.859, "b": 3.755, "c": 11.525}, "sites": [["Ta", "1a", 0, 0, 0], ["Ta", "2q", 0, 0, 0.2558], ["Ir", "2t", 0.5, 0.5, 0.1253], ["Ir", "2t", 0.5, 0.5, 0.3797], ["Ga", "1c", 0, 0, 0.5]], "relaxed_in": "r²SCAN", "starting_structure": "a calculated one from the Alexandria database"}, "values": {"unscreened_plasma_energy_of_free_electrons_eV": 5.99, "least_unscreened_plasma_energy_over_polarisations_eV": 3.01, "polarisation_of_plasmon_and_onset": "along a", "lowest_plasmon_eV": 15.39, "interband_onset_eV": null, "reflectance_percent": {"450 nm": 54, "550 nm": 50, "633 nm": 48, "650 nm": 47}, "permittivity_at_633_nm": {"ε1": 10, "ε2": 20}, "dip_in_reflectance": {"wavelength_nm": 720, "reflectance_percent": 44}, "interband_ε2": {"0.5 eV": 62, "0.75 eV": 33, "1 eV": 20, "1.25 eV": 15, "1.5 eV": 13, "2 eV": 20, "3 eV": 22, "5 eV": 13}, "colour_CIELAB": {"L*": 76, "a*": 0, "b*": -3, "C*": 3}, "sunlight_absorbed_by_an_opaque_piece_percent": 40, "daylight_through_a_10_nm_film_percent": 19, "width_of_hyperbolic_range_eV": 0.0, "absorption_of_a_small_sphere_in_water_um2_per_um3": {"400 to 700 nm": 10, "700 to 1350 nm": 6.6}, "mean_interband_ε2_from_800_to_2500_nm": 25}, "ground_state": {"method": "r²SCAN", "program": "dft", "energy_above_hull_meV_per_atom": 70, "magnetic_order": "none"}, "notes_on_the_results": {"notes": ["The free electrons' plasma energy is 5.99 eV (7.4 along a, 6.7 along b and 3.0 along c). The plasmon is given for light polarised along a, where the crystal conducts best. That polarisation's ε₁ first rises through zero at 1.66 eV, but with an ε₂ of 9.8 that is too damped to count as a plasmon. The lowest zero that is sharp, or has little loss, is the plasmon at 15.39 eV.", "Up to 8 eV, the mean ε₂ of the transitions between bands has a local peak of 24 at 2.7 eV. For light polarised along a, the ε₂ of the transitions between bands is already over 1 at 0.3 eV, the lowest energy that is looked at, so no onset is given. A clear window, in which it stays under 1 just above the plasmon, is looked for only where the plasmon lies under 5 eV.", "At 633 nm, by axis, ε is 7.2 + 16i along a, 5.7 + 15i along b and 19 + 30i along c. Depending on the polarisation, it reflects 45% along a, 44% along b and 55% along c, a contrast of 11 points.", "Between 0.5 and 5 eV, a small sphere of it in water absorbs with its most prominent peak at 1.56 eV, where its cross-section for each volume is 13 μm² per μm³ and ε is −4.4 + 9.2i for the polarisation that absorbs most. By 5 eV that cross-section has risen further, to 41. The sphere's plasmon needs ε₁ near −3.5 and a small ε₂.", "From 2.85 eV to 4.79 eV, ε₁ is negative for one polarisation and positive for another, and that is the widest of several such stretches. But to count as hyperbolic it has to be larger in size than ε₂ in both, and no such range is 0.05 eV wide. Within that stretch it comes nearest at 3.60 eV, where ε is −2.2 + 17i along a, 4.5 + 16i along b and −5.0 + 18i along c."]}, "run_times": {"this_property": ["r²SCAN single point with independent-particle optics (8 atoms, 486 k-points, 137 bands, k·p interpolation between the k-points): 4.6 min on 4 vCPUs (Intel Xeon)."]}}